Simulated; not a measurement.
{"formula": "Ti6VBi", "space_group": "Amm2", "property": "Bader charges", "method": {"name": "r²SCAN, with Bader's analysis of the density", "program": "our DFT code", "known_error": "In our tests on over 100 crystals, our DFT code's and VASP's mean charges of an element differed by 0.01 e in the median, and by about 0.3 e at most, in perchlorates, where our DFT code's match a calculation with all the electrons."}, "notes": ["Sites are numbered by element in the order of the structure's list, and are given only where an element's atoms differ by 0.05 e or more.", "A Bader charge is not an oxidation state: in a salt it's usually smaller, and in an alloy it also counts how the atoms share the space.", "Our own script averages the atoms' charges, and gives any maximum of the density on a bond between two like atoms of a non-metal or metalloid to those atoms.", "Electrons between the atoms, as in an electride, count as an atom's unless the density has a maximum there.", "The values leave out spin–orbit coupling.", "The remaining notes are on the crystal's structure and ground state.", "r²SCAN can give a metal moments that are too large, or that the real one lacks, and can choose the wrong order."], "values": {"mean_charges_e": {"Ti": 0.41, "V": -0.85, "Bi": -1.6}, "charges_of_unlike_sites_e": {"Ti1": 0.4, "Ti2": 0.36, "Ti3": 0.33, "Ti4": 0.52}, "mean_basin_volumes_Å3": {"Ti": 15.5, "V": 21.0, "Bi": 30.2}}, "structure": {"cell": {"a": 4.657, "b": 6.501, "c": 9.512}, "sites": [["Ti", "2a", 0, 0, 0], ["Ti", "2b", 0.5, 0, 0.2416], ["Ti", "4d", 0, 0.2291, 0.2444], ["Ti", "4e", 0.5, 0.2291, 0.5023], ["V", "2a", 0, 0, 0.4879], ["Bi", "2b", 0.5, 0, 0.7627]], "relaxed_in": "r²SCAN", "starting_structure": "a calculated one from the Alexandria database"}, "ground_state": {"method": "r²SCAN", "program": "our DFT code", "energy_above_hull_meV_per_atom": 53, "magnetic_order": "antiferromagnetic"}, "run_times": {"this_property": ["Our DFT code, r²SCAN single point with Bader charges (16 atoms, 320 k-points, spin-polarised): 1.8 min on 16 vCPUs (Intel Xeon)."]}}